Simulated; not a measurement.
{"formula": "BaSnV2O8", "space_group": "P-3", "property": "large polarons", "method": {"name": "r²SCAN, by Fröhlich's model and Feynman's solution of it, from the band masses, the Born charges and the vibrations at Γ", "program": "dft", "known_error": "In our tests on six simple semiconductors and halides, the electrons' coupling lay within 20% of the value that follows from measurements in five (listed by Devreese, arXiv:cond-mat/0004497) and was half of it in CuCl (whose measured phonon we took from memory), and holes, edges of d or f bands and compounds of Pb, Bi or Po weren't tested."}, "notes": ["Spin–orbit coupling is left out. Where an edge is made of the levels of Sn, other than s levels, it can change that carrier's mass severalfold, and the other values change with the mass.", "Masses are in electron masses, at the polar phonons' energy from each band edge, and α is the Fröhlich coupling. The model leaves out short-range forces, which can trap a carrier whatever its α.", "Here k is in the reciprocal vectors of the cell that is given.", "The remaining notes are on the crystal's structure and ground state.", "In our tests on thirteen oxides of pentavalent V, the gap in r²SCAN was from 13% narrower than the measured one to 30% wider, and more often wider."], "caution": "Some of these results are doubtful; see the notes after them.", "structure": {"cell": {"a": 5.385, "c": 7.417}, "sites": [["Ba", "1a", 0, 0, 0], ["Sn", "1b", 0, 0, 0.5], ["V", "2d", "1/3", "2/3", 0.261], ["O", "2d", "1/3", "2/3", 0.0391], ["O", "6g", 0.0779, 0.3257, 0.3277]], "relaxed_in": "r²SCAN", "starting_structure": "a calculated one from the Alexandria database"}, "values": {"electron_frohlich_coupling": 6.42, "electron_polaron_binding_meV": null, "electron_polaron_mass_m_e": null, "hole_frohlich_coupling": null, "hole_polaron_binding_meV": null, "hole_polaron_mass_m_e": null, "mean_longitudinal_polar_phonon_meV": 44}, "ground_state": {"method": "r²SCAN", "program": "dft", "energy_above_hull_meV_per_atom": 9, "magnetic_order": "none"}, "notes_on_the_results": {"notes": ["ε∞ is 3.52 and ε₀ is 10.9, and 1/ε∞ − 1/ε₀, as a mean over directions, is 0.192. The longitudinal polar modes that screen most lie between 8 and 120 meV. One mean stands for them only roughly.", "Electrons, at a point near k = (0.65, −0.33, 0.25): the conductivity mass is 2.9, and α uses ⟨√m⟩² = 3.0. Summed over the polar modes, α is 6.42, and with a mean phonon of 44 meV the length √(ħ/2mω) is 5.4 Å. The polaron is bound by 320 meV, and its mass is 33. The polaron's binding and mass count as no value, since so strongly coupled a carrier may well trap itself and hop, which a large polaron's model doesn't describe.", "Holes, at M: the conductivity mass is 2.8, and α uses ⟨√m⟩² = 3.7. Summed over the polar modes, α is 7.25, and with a mean phonon of 44 meV the length √(ħ/2mω) is 4.8 Å. The polaron is bound by 374 meV, and its mass is 130. With the band's anisotropy, the coupling is taken to add to the polaron's mass as α = 8.51 would in a round band. By direction and band, the masses run from about 1.8 to 33 or more, so one mass stands for them only roughly. The polaron's binding and mass are unsure, since so strongly coupled a carrier may well trap itself and hop, which a large polaron's model doesn't describe. None of these numbers for the holes counts as a value, since in r²SCAN another valley at A, or a flat stretch of the band, lies within 0.05 eV of their edge, and the model leaves that out.", "The remaining notes are on the crystal's structure and ground state.", "The crystal lies 9 meV per atom above another structure of this formula, one from our own calculations in space group C2/m."]}, "run_times": {"this_property": ["r²SCAN DFPT Γ-point phonons, permittivity and Born charges with their ground state (12 atoms, 48 k-points, further k-points of its own for the field's response): 20 s on 16 vCPUs (Intel Xeon).", "r²SCAN single point with band energies, 2 runs (12 atoms, 48 k-points): 10 s (bands at 393 k-points) and 11 s (bands at 189 k-points) on 16 vCPUs (AMD EPYC).", "r²SCAN single point with band energies, 3 runs (12 atoms, 48 k-points): from 7 s (bands at 1 k-point) to 10 s (bands at 3 k-points) on 4 vCPUs (Intel Xeon), summing to 27 s.", "Together these used 13 vCPU-minutes."]}}